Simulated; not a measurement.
{"formula": "MnAl2TiO6", "space_group": "R3", "property": "refractive index and optical absorption", "method": {"name": "r²SCAN+U by independent particles, moved to HSE06's gap, without excitons, local fields, phonons or spin–orbit coupling", "program": "dft", "known_error": "We have no test on magnets, and in our tests on 54 other crystals with direct gaps over 1.2 eV, it missed the refractive index measured below the gap by 3% on average."}, "notes": ["In a magnet one shift for all transitions is crude, and those within an ion's own shell, which colour many such crystals, are missing.", "The onsets share the error of HSE06's gap. In our tests on 44 magnetic insulators of 3d metals, HSE06 missed the measured gap, mostly an edge of absorption, by 0.7 eV on average, and was usually too wide.", "The remaining notes are on the crystal's structure and ground state.", "In our tests on oxides of divalent Mn or Ni, the gap in r²SCAN with a U was mostly too narrow, by up to 1.8 eV.", "r²SCAN+U can choose the wrong magnetic order, or give one to a crystal that really has none."], "values": {"refractive_index_at_long_wavelengths": 2.04, "electronic_permittivity": 4.15, "refractive_index_at_589_nm": 2.11, "refractive_index_at_589_nm_by_polarisation": {"across c": 2.13, "along c": 2.07}, "birefringence_at_long_wavelengths": 0.056, "birefringence_at_589_nm": 0.06, "abbe_number": 17, "onset_of_direct_absorption_at_1_per_μm_eV": 3.5, "onset_above_band_gap_eV": 0.01, "onset_of_direct_absorption_at_10_per_μm_eV": 3.6, "direct_absorption_at_589_nm_per_μm": 0, "efficiency_of_an_ideal_solar_cell_0.5_μm_thick_by_direct_absorption_percent": 1.3}, "structure": {"cell": {"a": 4.983, "c": 13.307}, "sites": [["Mn", "3a", 0, 0, 0], ["Al", "3a", 0, 0, 0.2199], ["Al", "3a", 0, 0, 0.7206], ["Ti", "3a", 0, 0, 0.514], ["O", "9b", 0.0294, 0.3421, 0.7936], ["O", "9b", 0.0717, 0.718, 0.2882]], "relaxed_in": "r²SCAN+U (U = 1.7 eV on Mn and 1.4 eV on Ti)", "starting_structure": "a calculated one from the Alexandria database"}, "ground_state": {"method": "r²SCAN+U", "program": "dft", "energy_above_hull_meV_per_atom": 60, "magnetic_order": "antiferromagnetic"}, "notes_on_the_results": {"notes": ["Every transition is moved up by 1.01 eV, which makes the least direct gap 3.50 eV, as in HSE06. That is also its band gap, to within 0.02 eV.", "The transition across r²SCAN+U's least direct gap is weak: its Kane energy 2|p|²/m is 0.06 eV, as a mean over polarisations (0.07 across c and 0.05 along c). No transition at that point up to 3.0 eV higher has a mean Kane energy of 1 eV. But absorption is strong just above that gap, so the transition across the least direct gap doesn't describe the edge.", "Up to 11 eV, the mean ε₂, smoothed by 0.1 eV, has peaks of 4.8 at 3.8 eV, 1.2 at 5.2 eV, 2.6 at 6.0 eV and 5.0 at 8.6 eV."]}, "run_times": {"this_property": ["HSE06 single point with band energies (20 atoms, 49 k-points, bands at 6 k-points, spin-polarised): 67 s on 16 vCPUs (AMD EPYC).", "r²SCAN+U single point with independent-particle optics (20 atoms, 256 k-points, 137 bands, k·p interpolation between the k-points, spin-polarised): 58 s on 16 vCPUs (AMD EPYC).", "r²SCAN+U single point with independent-particle optics (20 atoms, 256 k-points, 1 k-point for the optics, 47 empty bands, spin-polarised): 24 s on 16 vCPUs (AMD EPYC).", "Together these used 40 vCPU-minutes."]}}